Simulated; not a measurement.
{"formula": "AlCrSbO6", "space_group": "P4_2nm", "property": "surface energy and band edges", "of": {"face": "(1 0 1)", "terminations": ["O, with Cr at 0.15 Å beneath it as cut", "O, with Al at 0.14 Å, O at 0.25 Å and O at 1.37 Å beneath it as cut"]}, "method": {"name": "r²SCAN+U (U = 1 eV on Cr) on a slab", "program": "dft"}, "notes": ["The cut breaks 8.9 Al–O (1.89 to 1.90 Å) and 8.9 Cr–O (1.90 to 1.92 Å) bonds per nm², for the two new faces together.", "The slab's two sides differ, so its energy and stress are their means, and any pair of numbers is in the order of the terminations.", "With a U, the d or f electrons at a face may have several states, and no other was sought.", "The slab is bare and stoichiometric. A learned potential (PET-OMat) chose its cut.", "The values leave out spin–orbit coupling.", "The remaining notes are on the crystal's structure and ground state.", "r²SCAN+U can choose the wrong magnetic order, or give one to a crystal that really has none."], "caution": "Some of these results are doubtful; see the notes after them.", "structure": {"cell": {"a": 4.482, "c": 8.913}, "sites": [["Al", "2a", 0, 0, 0], ["Cr", "2a", 0, 0, 0.3313], ["Sb", "2a", 0, 0, 0.6642], ["O", "4c", 0.1893, 0.1893, 0.1632], ["O", "4c", 0.1998, 0.1998, 0.8365], ["O", "4c", 0.2001, 0.2001, 0.494]], "relaxed_in": "r²SCAN+U (U = 1 eV on Cr)", "starting_structure": "a calculated one from the Alexandria database", "slab": {"atoms": 180, "thickness_A": 20.0, "surface_cell": {"a": 8.96, "b": 9.98, "gamma": 90.0}}}, "values": {"mean_surface_energy_J_per_m2": null, "ionisation_energy_eV": null, "electron_affinity_eV": null}, "ground_state": {"method": "r²SCAN+U", "program": "dft", "energy_above_hull_meV_per_atom": 21, "magnetic_order": "antiferromagnetic"}, "notes_on_the_results": {"notes": ["As cut, the slab has an electric field inside, from a polar cut or from charge that passes between its sides, and it wasn't relaxed. Another termination of this face needn't have one. Such a field tilts a slab's levels, and makes its energy depend on its thickness. So its figures are unreliable, and none is given as a value.", "The remaining notes are on the crystal's structure and ground state.", "In our tests on oxides of tetravalent or pentavalent Cr, so narrow a gap in r²SCAN with a U was typically a quarter of HSE06's. So it may be several times too narrow, though the only one that we could set against measurement was too wide."], "on_the_method": {"known_error": "None applies, since it gives no value."}}, "run_times": {"this_property": ["The learned potential PET-OMat, first guess at the structure, which DFT may not use (36 atoms): 11 s on 4 vCPUs (Intel Xeon).", "The learned potential PET-OMat, screening and relaxations of candidate slabs, 7 runs: from 9 s (at most 96 atoms) to 7.8 min (at most 200 atoms, 8 faces) on 16 vCPUs, summing to 20 min.", "r²SCAN+U relaxation in a fixed cell, 6 runs (spin-polarised): from 2.0 min (36 atoms, 96 k-points, 6 steps) to 28 min (216 atoms, 8 k-points, cell with vacuum, 7 steps) on 16 vCPUs, summing to 70 min.", "r²SCAN+U single point, 14 runs (spin-polarised): from 41 s (36 atoms, 96 k-points) to 13 min (180 atoms, 12 k-points, cell with vacuum) on 16 vCPUs (AMD EPYC), summing to 64 min.", "r²SCAN+U single point, 2 runs (spin-polarised, cell with vacuum): 15 min (108 atoms, 81 k-points) and 19 min (180 atoms, 42 k-points) on 32 vCPUs (AMD EPYC).", "r²SCAN+U single point with band energies, 3 runs (spin-polarised): from 26 s (36 atoms, 75 k-points, bands at 1 k-point) to 22 min (216 atoms, 10 k-points, bands at 17 k-points, cell with vacuum) on 16 vCPUs (AMD EPYC), summing to 36 min.", "r²SCAN+U single point with band energies (36 atoms, 32 k-points, bands at 1 k-point, spin-polarised): 34 s on 4 vCPUs (AMD EPYC).", "HSE06 single point with band energies (36 atoms, 32 k-points, bands at 4 k-points, spin-polarised): 2.3 min on 16 vCPUs (AMD EPYC).", "HSE06 single point, with its SCF unconverged (144 atoms, 3 k-points, spin-polarised, cell with vacuum): 39 min on 32 vCPUs (Intel Xeon).", "HSE06 single point, 2 runs (spin-polarised, cell with vacuum): 1.9 h (108 atoms, 4 k-points) and 4.2 h (144 atoms, 3 k-points) on 32 vCPUs.", "Together these used 285 vCPU-hours.", "These runs were for 4 cuts of its faces together."]}}